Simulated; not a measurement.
{"film": "Mo5Si3", "face": "Mo₅Si₃(110)", "precursor": "Mo((CH3)3CN)2(N(CH3)2)2", "co_reactants": ["SiH4"], "about": "A calculated cycle of thermal atomic layer deposition (ALD), in growth on one face of the film itself, so it says nothing of nucleation on another material. Its values are calculated, and use a measurement only where they say so. The precursor and the process may never have been tried, and volatility wasn't calculated. * marks an adsorbed species, (g) a gas and (s) a solid. Formulas show which atoms are joined, and no multiple bonds.", "caveat": "In rev-vdW-DF2's tests of this slab with Cl, CO and an adatom, a finer k-mesh than the energies' moved an energy of adsorption by up to 0.01 eV (0.7%), a wider cell (where the site was the same) by 0.010 eV (0.5%), and more held layers by 0.11 eV (5.8%), where the percentages are of those energies' mean size.", "series": ["Thermal ALD on Mo₅Si₃(110) with SiH4, in which the metal's precursor changes", "Thermal ALD on Mo₅Si₃(110) from Mo((CH3)3CN)2(N(CH3)2)2, in which the co-reactant changes", "Thermal ALD from Mo((CH3)3CN)2(N(CH3)2)2 and SiH4, in which the film or its face changes"], "conditions": "Mo((CH3)3CN)2(N(CH3)2)2 at 10 Pa for 2 s, then SiH4 at 100 Pa for 10 s, each followed by 5 s in vacuum.", "method": {"slab": "The slab was cut from the crystal at rev-vdW-DF2's lattice (a = 9.661, c = 4.905 Å), and is 6.8 Å thick, with its lowest 39% of atoms held and Si outermost. In rev-vdW-DF2 it had the lowest surface energy of 18 endings of 3 low-index faces that aren't polar, each in its smallest cell, at chemical potentials midway between those of the film's equilibria with its two neighbouring solids.", "dft": "Plane-wave PAW DFT in our DFT code. Each adsorbed fragment and each step was calculated alone on a slab about 11 to 14 Å wide. Learned potentials proposed poses and paths, and rev-vdW-DF2 gave the structures and the adsorbates' harmonic vibrations. r²SCAN+rVV10, optB88-vdW and RPBE are single points on those. optB88-vdW is close kin to rev-vdW-DF2, so their agreement shows little. RPBE has no dispersion, and can leave a molecule unbound on those structures, which acts as a false barrier to its landing, so its kinetics means little for bulky precursors.", "network": "The steps were listed by rule: the loss of each ligand, the scissions of small fragments, chosen transfers of H and of ligands, and the ways to volatile products. A step outside that list may be faster. A metal complex or silane that any of our cycles doses is taken only in the pose in which it lands, even where a step makes it on the face. Some have a form that is lower by 0.2 to about 2 eV, so such a step can be far too slow. A larger ligand breaks down only by the one or two routes that a rough search with the learned potential PET-MAD found easiest, and takes H in one order. That choice matters: for one Ru precursor, adding other cycles' carbon fragments cut the growth 7 to 600 times, and the precursor's own deposition thousands of times.", "rates": "Harmonic transition-state theory, on the adsorbates' own modes less a saddle's lowest, with those under 50 cm⁻¹ raised to that, and ideal gases with their full entropy. There's no tunnelling, and equivalent paths count once. Diffusion and a molecule's landing in its adsorbed state are assumed to have no barrier. An atom joins or leaves a solid, with no barrier, as a bare adatom. On a flat face a lone one usually lies well above the solid, so the last ligand may leave more easily at a real step or island. A metal atom can also do so with one of the face's O, as at a kink, and in a further run with one halogen. Either can give etching, which may or may not be real. Where DFT's layers of a compound film's own elements, or of Al or Zn, gather into islands, atoms also pass straight between those and the solids, which can speed etching as well as growth, though a step's values are a lone adatom's. Other atoms first have to leave theirs.", "simulation": "Our own mean-field rate equations, with 15 sites a nm² and nothing fitted to measurements, ran from the clean face for up to 100 cycles. Residues can go on building up for thousands, so even a growth that isn't marked as still changing may later fall, or stop. By-products never return, one with a metal, Si or B but no C or H leaves no faster than its vapour pressure in that functional allows (where it isn't also a reactant, and the calculated solids and 100 Pa of O2 can make it up; RPBE's is often many powers of ten above the others', and can give false etching), and the face keeps its structure. In a cycle, residues stay on top and block the face, and a solid that their chemical potentials favour is only noted. The precursor was also run by itself, on the steps that all its cycles on this face share, and once more with its metal's carbides, nitrides, oxides and phosphides free to grow and one atomic layer of the film within reach. Any carbon of its own can also become graphite, with no barrier, in a third such run, and in no other. In those three its own O, and its N except on a nitride, are crowded as its other fragments are. No other solid has a surface of its own, so the model can miss the growth of an oxide that ends a real window. The cycles ended sooner only where they repeated exactly, or were very slow to integrate. Any others are marked as still changing if their deposit varied by over 5% plus 0.005 atoms a nm² in the last 30, unless they swing. A swing's mean can depend on the time steps. The metal and each calculated compound of the film's two elements can grow, with no barrier to nucleation or to mixing, though a bare metal atom reaches a compound only through its pure solid, and one atomic layer of the earlier film can react in each cycle, or in the whole of a reactant's run by itself. Many windows rest on that depth. Si or B that nothing takes up stays adsorbed, so its dose limits itself by assumption. Bare foreign adatoms that are under 1e-20 a site name no solid, unless the face also holds islands of them, or bare carbon chains.", "crowding": "A fragment's binding weakens as in DFT's layers of it, or of one with the same two or more atoms other than H, and steeply beyond the densest, which a small cell can make too sharp for a large ligand. Any other, and NH3, is raised by the layer's spreading pressure times its van der Waals footprint, and if it's volatile by at most its binding. Any attraction in DFT's layers is left out, unless single atoms gather into islands. A gas with a calculated vapour pressure counts as volatile above 1e-4 Pa, a sharp switch that can itself start or stop the growth. Only this cycle's own layers lend their curves, so another cycle on this face may crowd the same fragment differently. A molecule that may lie on top of the layer takes almost no room, so one that evaporates slowly can pile up past a layer. A metal complex's saddle is raised as its reactants are, and any other by the mean of its two sides. There are no hydrogen bonds between unlike species, so NH3 and H2O are hindered too much. In 5678 of our rev-vdW-DF2 calculations of a fragment or a saddle in a layer of another, made after this rule was chosen, the mean rise was 0.52 eV, and 0.80 eV by this rule, whose mean error was 0.50 eV (77% of the rises' mean size). 40% of those layers were of O, CO, Cl or F, and 75% on pure metals. A full layer can jam, since a step's products need their whole size in it, which can give a false lack of growth. Growth can be very sensitive to those sizes: making one residue 7% smaller cut one cycle's a hundredfold, and giving fragments that differ only in H their own sizes, in place of one, moved some onsets by over 200 K, in several functionals alike. The model also assumes that H crowds only H, that bare metal atoms crowd only each other, that a co-reactant's own O, N, halogen, Si, B, Al or Zn species crowd only each other (but for O beside a halide or oxide precursor), and that all the rest crowd each other. In DFT's layers those groups do crowd each other. The assumption stands in for a real layer's defects and for reactions on top of it, so the groups' amounts can add up to more than a real face holds. One further run has a single group. Where a layer was calculated in two cells, and its lone fragment binds more strongly in the wider one than in the narrower, that gain is left out, as is any smaller repulsion."}, "checks_against_measurements": ["This model missed our pass mark against published processes (70% of each outcome right, and temperatures within 50 K, better than guessing their median and 75% in order). So did an earlier version, whose cases guided its changes. It ran at its own doses, on flat faces, and is fitted to no case, but wasn't built blind to any. Growth counted, self-limited or not, at any temperature that the paper tried, unless one foreign solid stayed favoured. The figures are rev-vdW-DF2's. Its new cases are too few for a pass. Of 6 processes that grew the metal, it grew it in 3, but all of those are just old cases with one more dose. In 6 that grew an oxide or a nitride, it grew no metal, but nothing else either. For 7 precursors, its temperatures of decomposition were a mean 219 K from the published ones (42% of the absolute temperature; +162 K with its sign), or 120 K (23%; +40 K) if their carbon can become graphite, against 85 K for guessing their median. Many of the published ones are only upper bounds, and one is disputed. On the old cases, which are no test of the changes, it grew the metal in 19 of the 24 that did (RPBE in 4, and rev-vdW-DF2 in 2 if every adsorbate crowds every other), and wrongly in 3 of the 11 that didn't. It was off by 78 K (16%; +58 K) in 18 lowest reported temperatures of growth, against 47 K for guessing, and by 267 K (50%; +255 K) in 8 of decomposition, or 126 K (24%; +37 K) with graphite, against 86 K. Temperatures outside 50 to 650 °C count as those ends, and without graphite 9 of the 15 precursors didn't decompose below 650 °C. Most of the processes that grew the metal burn the ligands of Ru, Rh or Ir, and none confirms the model's growth from a chloride, or of a silicide or an aluminide.", "The model also missed our pass mark on published processes for Co, Cu, Ni, Pt, W and four nitrides, with no silicide or aluminide among them. They were listed beforehand, but the model was then changed after runs on closely related cycles, and a few weren't calculated. In rev-vdW-DF2 it grew the metal in 13 of 15 that did (7 if every adsorbate crowds every other, and 4 in RPBE), though two of those were only a Cu precursor's own decomposition. The count stayed at 13 until more of nitrogen's steps were added, which made it 14, but that came after these results had been seen, so the gain is no test. It grew the metal in just 2 of 12 more that had been set aside as poorer tests. It grew a conducting nitride in 2 of 10 that did, and only from 450 °C. Of 28 that gave an oxide, another nitride or nothing, it wrongly grew the conductor in 11 (4 with that crowding), and nothing in 14. With O₂ or O₃ as the only co-reactant, all 12 processes of Co, Cu, Ni and W really gave oxides, but it gave the metal in 7. It was off by a mean 122 K (23% of the absolute temperature; +89 K with its sign) in 11 lowest reported temperatures of growth, most of all on the nitrides, against 79 K for guessing their median. In 11 temperatures of decomposition, many only bounds and none on Cu or Ni, it was off by 264 K (51%; +264 K), or 135 K (26%; +84 K) with graphite, against 66 K. Those figures count as 650 °C the 2 that didn't grow below that, and the 7 that didn't decompose (1 with graphite).", "Against the tabulated enthalpies of 26 whole reactions of 12 precursors (halides, carbonyls and RuO₄), for each molecule of precursor, the mean absolute error was 1.57 eV (47% of the mean size) in rev-vdW-DF2, 1.59 (47%) in r²SCAN+rVV10, 1.94 (57%) in optB88-vdW and 1.76 (52%) in RPBE. Every one was too far uphill in every method, so the methods' spread doesn't show this error. VASP repeated three of them in all but RPBE, and was a further 0.05 to 0.36 eV uphill (2% to 13% of the error). In rev-vdW-DF2, 93 differences between them of over 0.3 eV (5.1 on average) were 15% off, and 95% had the right sign. So rev-vdW-DF2 missed our pass mark (0.5 eV and 15%). For 3 that burn two precursors' ligands, the mean absolute error was 5.53 eV (8.9% of the mean size) in rev-vdW-DF2, 4.46 (7.1%) in r²SCAN+rVV10, 5.67 (9.1%) in optB88-vdW and 4.88 (7.8%) in RPBE. So rev-vdW-DF2 missed our pass mark (the same).", "Against 15 barriers of small molecules on Ru, Rh, Ir and NiAl, derived from measurements (three are those of functionals that match molecular beams, one of them RPBE), the mean absolute error was 0.41 eV (46% of the mean size) in rev-vdW-DF2, 0.50 (55%) in r²SCAN+rVV10, 0.35 (39%) in optB88-vdW and 0.16 (18%) in RPBE. On average rev-vdW-DF2 put the 7 from the gas 0.56 eV (77%) too low, the 5 splittings on the surface 0.29 eV (31%) too low and the 3 recombinations 0.28 eV (22%) too high. In rev-vdW-DF2, 29 differences between them of over 0.2 eV (0.87 on average) were 58% off, and 86% had the right sign. So rev-vdW-DF2 missed our pass mark (0.2 eV and 25%, with differences under 50% off and 85% right in sign). RPBE met it. Trends between faces are barely tested. No measured case had a halogen, a precursor or a large ligand, or was on Mo or a silicide.", "Against 9 binding energies of H, O and small molecules on Ru, Rh and Ir, derived from measurements, the mean absolute error was 0.33 eV (29% of the mean size) in rev-vdW-DF2, 0.49 (43%) in r²SCAN+rVV10, 0.33 (29%) in optB88-vdW and 0.29 (25%) in RPBE. In rev-vdW-DF2, all of them were too strong. RPBE's error is mostly that of NH₃ and two alkanes, which it binds too weakly or not at all. In rev-vdW-DF2, 7 differences between them of over 0.2 eV (0.61 on average) were 25% off, and 100% had the right sign. So rev-vdW-DF2 missed our pass mark (0.2 eV and 25%, with differences under 50% off and 85% right in sign). Trends between faces are barely tested. No measured case had a halogen, a precursor or a large ligand, or was on Mo or a compound."], "this_network": {"fragments": 82, "steps": {"with a saddle": 114, "with no saddle on their lowest proposed path": 5, "with an estimated top": 3}, "layers": 17}, "how_steps_are_given": "Each functional's list is the reaction energy and the barrier (electronic, in eV), and log10 of the rate constant per second at 200, 300 and 400 °C. All are for the bare face, and count from reactants that lie apart, so crowding changes them. A rate is the constant times each reactant's coverage, and a landing's is for one site at its dose's pressure. The bonds and the prefactor are rev-vdW-DF2's, and the prefactor goes with the electronic barrier at 300 °C. The lists of fastest steps rank only scissions, chosen transfers and desorption, and not additions or most other reverse steps, which may be faster.", "cycle": {"simulation": "rev-vdW-DF2's at 475 °C", "outcome": "self-limited growth, off the film's composition, with solid Si3N4 favoured; the precursor by itself deposits more if its residues can form MoN", "its last cycle's balance for each Mo atom, to two figures, without traces but with side reactions, which an endless supply of gas can make huge": "Mo((CH3)3CN)2(N(CH3)2)2(g) + 2 SiH4(g) → MoSi2(s) + 2 CH3C(CH2)CH3(g) + 1.3 CH3NCH2(g) + 1.5 HCN(g) + 7 H2(g) + 0.6 N2(g)", "route": "One closed route along that cycle's net flows, for one unit of MoSi2. Others run beside it, so its net reaction needn't be the balance.", "net": {"reaction": "Mo((CH3)3CN)2(N(CH3)2)2(g) + 2 SiH4(g) → MoSi2(s) + 2 CH3C(CH2)CH3(g) + 2 CH3NCH2(g) + 6 H2(g) + N2(g)", "electronic energy, and free energy at 200, 300 and 400 °C with each gas at 1 bar, in eV": {"rev-vdW-DF2": [2.15, -3.83, -4.9, -5.98], "r²SCAN+rVV10": [2.53, -3.46, -4.52, -5.6], "optB88-vdW": [2.68, -3.31, -4.37, -5.45], "RPBE": [1.22, -4.77, -5.84, -6.92]}, "agreement": "The functionals agree on the sign at 300 °C, where they differ by up to 1.47 eV, or 30% of its mean size.", "by_other_methods": {"about": "Enthalpy at 298 K, partly from measurement. The gases and the solid's free atoms are in each method, in Gaussians, with rev-vdW-DF2's vibrations. The atoms condense by their elements' measured enthalpies of sublimation (CRC Handbook, 2000), and a compound forms from its elements in rev-vdW-DF2. It has no spin–orbit coupling, whose lowering of a heavy atom would put deposition further downhill. No rate or simulation uses it. Against the tabulated enthalpies of 12 reductions of gaseous halides and oxides by H₂, the mean absolute error was 0.46 eV (20% of the mean size) in ωB97M-V, 0.55 (23%) in ωB97M(2) and 0.35 (15%) in CCSD(T). So ωB97M-V missed our pass mark (0.5 eV and 15%). On the 26 reactions by which the slabs' methods were checked, the mean absolute error was 0.72 eV (21% of the mean size) in ωB97M-V, 0.85 (25%) in ωB97M(2) and 0.32 (9.4%) in CCSD(T). On the 3 that burn ligands, the mean absolute error was 1.68 eV (2.7% of the mean size) in ωB97M-V, 1.68 (2.7%) in ωB97M(2) and 0.32 (2.1%) in CCSD(T) (on the 1 that gave a value). No scored case had Rh or Ir.", "enthalpy_at_25_°C_eV": {"ωB97M-V": -0.05, "ωB97M(2)": 0.81}}}, "doses": [{"dose": "Mo((CH3)3CN)2(N(CH3)2)2", "sum": "Mo((CH3)3CN)2(N(CH3)2)2(g) + 2 Si* → MoSi2(s) + 2 CH3C(CH2)CH3(g) + 2 CH3NCH2(g) + 2 H2(g) + 2 N*", "steps": [{"step": "Mo((CH3)3CN)2(N(CH3)2)2(g) → Mo((CH3)3CN)2(N(CH3)2)2*", "rev-vdW-DF2": [-2.28, 0.0, 3.7, 3.6, 3.6], "r²SCAN+rVV10": [-2.6, 0.0, 3.7, 3.6, 3.6], "optB88-vdW": [-2.44, 0.0, 3.7, 3.6, 3.6], "RPBE": [0.24, 0.24, -9.9, -9.1, -8.6]}, {"step": "Mo((CH3)3CN)2(N(CH3)2)2* → Mo((CH3)3CN)2(N(CH3)2)* + N(CH3)2*", "note": "Its lowest proposed path had no saddle. Any further barrier is the height of a pose on that path over the lowest one.", "rev-vdW-DF2": [-1.38, 8.2, 8.9, 9.3], "r²SCAN+rVV10": [-1.34, 0.37, 8.4, 9.0, 9.4], "optB88-vdW": [-1.28, 0.41, 7.9, 8.6, 9.1], "RPBE": [-0.44, 0.77, 4.0, 5.4, 6.4], "log10_prefactor": 12.2}, {"step": "Mo((CH3)3CN)2(N(CH3)2)* → Mo((CH3)3CN)(N(CH3)2)* + (CH3)3CN*", "rev-vdW-DF2": [-1.6, 0.16, 11.6, 11.9, 12.0], "r²SCAN+rVV10": [-1.74, 0.05, 12.7, 12.7, 12.8], "optB88-vdW": [-1.46, 0.18, 11.4, 11.7, 11.9], "RPBE": [-0.98, 0.36, 9.4, 10.1, 10.5], "bonds_at_the_saddle": "Mo–N 2.74 Å", "log10_prefactor": 13.2}, {"step": "Mo((CH3)3CN)(N(CH3)2)* → Mo(N(CH3)2)* + (CH3)3CN*", "note": "Its lowest proposed path had no saddle. Any further barrier is the height of a pose on that path over the lowest one.", "rev-vdW-DF2": [-0.04, 0.42, 10.4, 11.4, 12.0], "r²SCAN+rVV10": [-0.02, 0.48, 9.7, 10.8, 11.5], "optB88-vdW": [-0.06, 0.33, 11.3, 12.1, 12.7], "RPBE": [-0.7, 0.0, 13.0, 13.1, 13.1], "log10_prefactor": 15.0}, {"step": "(CH3)3CN* → CH3C(CH2)(CH3)N* + H*", "times": "2", "rev-vdW-DF2": [0.05, 1.62, -3.8, -1.0, 0.9], "r²SCAN+rVV10": [0.02, 1.71, -4.8, -1.9, 0.2], "optB88-vdW": [0.08, 1.66, -4.3, -1.4, 0.6], "RPBE": [0.12, 1.77, -5.5, -2.4, -0.2], "bonds_at_the_saddle": "C–H 2.17 Å", "log10_prefactor": 13.2}, {"step": "CH3C(CH2)(CH3)N* → CH3C(CH2)CH3* + N*", "times": "2", "rev-vdW-DF2": [-0.22, 1.01, 3.7, 5.5, 6.8], "r²SCAN+rVV10": [-0.3, 1.05, 3.2, 5.1, 6.5], "optB88-vdW": [-0.25, 0.96, 4.3, 6.0, 7.2], "RPBE": [-0.5, 0.77, 6.2, 7.6, 8.6], "bonds_at_the_saddle": "C–N 2.49 Å", "log10_prefactor": 14.4}, {"step": "CH3C(CH2)CH3* → CH3C(CH2)CH3(g)", "times": "2", "rev-vdW-DF2": [1.36, 1.36, 4.0, 6.3, 8.0], "r²SCAN+rVV10": [1.5, 1.5, 2.5, 5.1, 7.0], "optB88-vdW": [1.37, 1.37, 3.9, 6.3, 7.9], "RPBE": [0.46, 0.46, 13.0, 13.1, 13.1], "log10_prefactor": 18.3}, {"step": "Mo(N(CH3)2)* → Mo(CH3NCH2)* + H*", "rev-vdW-DF2": [0.07, 0.8, 5.8, 7.0, 7.9], "r²SCAN+rVV10": [0.11, 0.89, 4.8, 6.2, 7.2], "optB88-vdW": [0.14, 0.87, 5.0, 6.4, 7.3], "RPBE": [0.66, 0.92, 4.5, 5.9, 7.0], "bonds_at_the_saddle": "C–H 1.66 Å", "log10_prefactor": 14.0}, {"step": "Mo(CH3NCH2)* → Mo* + CH3NCH2*", "rev-vdW-DF2": [0.02, 1.53, -2.9, -0.1, 1.8], "r²SCAN+rVV10": [-0.03, 1.6, -3.7, -0.8, 1.3], "optB88-vdW": [0.01, 1.54, -3.0, -0.2, 1.8], "RPBE": [0.03, 1.52, -2.9, -0.1, 1.9], "bonds_at_the_saddle": "Mo–N 3.74 Å", "log10_prefactor": 13.3}, {"step": "N(CH3)2* → CH3NCH2* + H*", "rev-vdW-DF2": [-0.28, 1.46, -1.0, 1.5, 3.2], "r²SCAN+rVV10": [-0.34, 1.46, -1.1, 1.4, 3.2], "optB88-vdW": [-0.23, 1.58, -2.3, 0.4, 2.3], "RPBE": [-0.11, 1.4, -0.4, 2.0, 3.7], "bonds_at_the_saddle": "C–H 1.42 Å", "log10_prefactor": 14.3}, {"step": "CH3NCH2* → CH3NCH2(g)", "times": "2", "rev-vdW-DF2": [2.3, 2.3, -5.1, -1.0, 1.9], "r²SCAN+rVV10": [2.45, 2.45, -6.7, -2.4, 0.7], "optB88-vdW": [2.28, 2.28, -4.9, -0.9, 2.0], "RPBE": [1.19, 1.19, 6.8, 8.8, 10.2], "log10_prefactor": 19.2}, {"step": "2 H* → H2*", "times": "2", "note": "Its top is the highest of several saddles.", "rev-vdW-DF2": [1.01, 1.18, 2.1, 4.3, 6.0], "r²SCAN+rVV10": [1.17, 1.29, 0.9, 3.4, 5.2], "optB88-vdW": [0.96, 1.14, 2.5, 4.7, 6.3], "RPBE": [0.86, 1.11, 2.8, 5.0, 6.5], "bonds_at_the_saddle": "H–H 0.76 Å", "log10_prefactor": 14.8}, {"step": "H2* → H2(g)", "times": "2", "rev-vdW-DF2": [0.06, 0.06, 11.4, 11.4, 11.3], "r²SCAN+rVV10": [0.05, 0.05, 11.5, 11.4, 11.4], "optB88-vdW": [0.07, 0.07, 11.3, 11.2, 11.2], "RPBE": [-0.01, 0.0, 12.2, 12.0, 11.8], "log10_prefactor": 11.9}, {"step": "Mo* → Mo(s)", "reaction_energy_eV": {"rev-vdW-DF2": -1.62, "r²SCAN+rVV10": -1.6, "optB88-vdW": -1.6, "RPBE": -1.41}}, {"step": "1/2 Mo(s) + Si* → 1/2 MoSi2(s)", "times": "2", "reaction_energy_eV": {"rev-vdW-DF2": -0.9, "r²SCAN+rVV10": -0.98, "optB88-vdW": -0.83, "RPBE": -0.88}}]}, {"dose": "SiH4", "sum": "2 SiH4(g) + 2 N* → 4 H2(g) + N2(g) + 2 Si*", "steps": [{"step": "SiH4(g) → SiH4*", "times": "2", "rev-vdW-DF2": [-1.12, 0.0, 5.2, 5.1, 5.1], "r²SCAN+rVV10": [-1.26, 0.0, 5.2, 5.1, 5.1], "optB88-vdW": [-1.0, 0.0, 5.2, 5.1, 5.1], "RPBE": [-0.52, 0.0, 5.2, 5.1, 5.1]}, {"step": "SiH4* → SiH3* + H*, with no saddle by assumption", "times": "2", "note": "Many starts of SiH4* fell apart as they relaxed on the learned potential PET-MAD, so the simulation lets it split and rejoin with no saddle, beside any path that has one. DFT didn't test that.", "reaction_energy_eV": {"rev-vdW-DF2": -0.72, "r²SCAN+rVV10": -0.73, "optB88-vdW": -0.76, "RPBE": -0.71}}, {"step": "SiH3* → SiH2* + H*", "times": "2", "rev-vdW-DF2": [0.0, 0.61, 6.9, 7.9, 8.7], "r²SCAN+rVV10": [0.0, 0.59, 7.1, 8.1, 8.8], "optB88-vdW": [0.0, 0.64, 6.5, 7.6, 8.4], "RPBE": [0.01, 0.56, 7.4, 8.3, 9.0], "bonds_at_the_saddle": "Si–H 1.83 Å", "log10_prefactor": 13.3}, {"step": "SiH2* → SiH* + H*", "times": "2", "rev-vdW-DF2": [-0.3, 0.32, 9.5, 10.0, 10.4], "r²SCAN+rVV10": [0.19, 10.9, 11.2, 11.4], "optB88-vdW": [-0.24, 0.39, 8.8, 9.4, 9.9], "RPBE": [-0.25, 0.24, 10.3, 10.7, 10.9], "bonds_at_the_saddle": "Si–H 1.88 Å", "log10_prefactor": 12.8}, {"step": "SiH* → Si* + H*", "times": "2", "rev-vdW-DF2": [0.0, 0.35, 9.8, 10.4, 10.8], "r²SCAN+rVV10": [0.0, 0.4, 9.2, 9.9, 10.4], "optB88-vdW": [0.08, 0.36, 9.7, 10.3, 10.7], "RPBE": [-0.04, 0.26, 10.7, 11.2, 11.5], "bonds_at_the_saddle": "Si–H 2.01 Å", "log10_prefactor": 13.5}, {"step": "2 H* → H2*", "times": "4", "values": "as above"}, {"step": "H2* → H2(g)", "times": "4", "values": "as above"}, {"step": "2 N* → N2*", "rev-vdW-DF2": [1.48, 2.74, -15.2, -10.2, -6.6], "r²SCAN+rVV10": [1.63, 2.97, -17.7, -12.2, -8.3], "optB88-vdW": [1.47, 2.83, -16.1, -10.9, -7.3], "RPBE": [1.05, 2.72, -14.9, -9.9, -6.4], "bonds_at_the_saddle": "N–N 1.69 Å", "log10_prefactor": 13.9}, {"step": "N2* → N2(g)", "rev-vdW-DF2": [0.49, 0.49, 10.9, 11.6, 12.2], "r²SCAN+rVV10": [0.5, 0.5, 10.7, 11.5, 12.0], "optB88-vdW": [0.5, 0.5, 10.8, 11.6, 12.1], "RPBE": [0.05, 0.05, 13.0, 13.1, 13.1], "log10_prefactor": 15.9}]}]}, "competing_reactions": {"fastest_steps_of_each_reactant_and_ligand": {"Mo((CH3)3CN)2(N(CH3)2)2*": [{"step": "Mo((CH3)3CN)2(N(CH3)2)2* → Mo((CH3)3CN)2(N(CH3)2)* + N(CH3)2*", "values": "as above"}, {"step": "Mo((CH3)3CN)2(N(CH3)2)2* → Mo(CH3C(CH2)(CH3)N)((CH3)3CN)(N(CH3)2)2* + H*", "rev-vdW-DF2": [-0.4, 1.08, 2.3, 4.1, 5.3], "r²SCAN+rVV10": [-0.46, 1.14, 1.6, 3.5, 4.8], "optB88-vdW": [-0.18, 1.17, 1.3, 3.2, 4.6], "RPBE": [1.19, 1.46, -1.7, 0.7, 2.4], "bonds_at_the_saddle": "C–H 1.58 Å", "log10_prefactor": 13.5}, {"step": "Mo((CH3)3CN)2(N(CH3)2)2* → Mo((CH3)3CN)2(N(CH3)2)2(g)", "rev-vdW-DF2": [2.28, 2.28, -0.3, 3.7, 6.4], "r²SCAN+rVV10": [2.6, 2.6, -3.8, 0.8, 4.0], "optB88-vdW": [2.44, 2.44, -2.0, 2.3, 5.3], "RPBE": [-0.24, 0.0, 13.0, 13.1, 13.1], "log10_prefactor": 23.7}], "SiH4*": [{"step": "SiH4* → SiH3* + H*, with no saddle by assumption", "values": "as above"}, {"step": "SiH4* → SiH3* + H*", "note": "Its top isn't a converged saddle, but is held where a learned potential's was.", "rev-vdW-DF2": [-0.72, 0.2, 10.9, 11.3, 11.6], "r²SCAN+rVV10": [-0.73, 0.23, 10.6, 11.1, 11.4], "optB88-vdW": [-0.76, 0.16, 11.4, 11.7, 11.9], "RPBE": [-0.71, 0.22, 10.7, 11.1, 11.4], "log10_prefactor": 13.1}, {"step": "SiH4* → SiH4(g)", "rev-vdW-DF2": [1.12, 1.12, 4.3, 6.3, 7.6], "r²SCAN+rVV10": [1.26, 1.26, 2.8, 5.1, 6.6], "optB88-vdW": [1.0, 1.0, 5.6, 7.3, 8.5], "RPBE": [0.52, 0.52, 10.7, 11.6, 12.2], "log10_prefactor": 16.1}], "(CH3)3CN*": [{"step": "(CH3)3CN* → CH3C(CH2)(CH3)N* + H*", "values": "as above"}], "N(CH3)2*": [{"step": "N(CH3)2* → CH3NCH2* + H*", "values": "as above"}]}, "the_precursor_alone": {"about": "One dose and purge of the precursor on the clean face at 400 °C, in rev-vdW-DF2's simulation.", "gases_given_off_less_taken_up_per_nm2": {"H2(g)": 30, "HCN(g)": 16, "CH3C(CH2)CH3(g)": 15, "Mo((CH3)3CN)2(N(CH3)2)2(g)": -7.5, "CH3NCH2(g)": 5.6, "C2H2(g)": 0.0096}, "left_on_each_nm2": {"N*": 7.5, "CCC*": 0.71, "CN*": 0.2}, "one_of_its_routes": "1/4 Mo5Si3(s) + Mo((CH3)3CN)2(N(CH3)2)2(g) → 3/4 Mo3Si(s) + 2 CH3C(CH2)CH3(g) + 2 CH3NCH2(g) + 2 H2(g) + 2 N*", "steps": [{"step": "Mo((CH3)3CN)2(N(CH3)2)2(g) → Mo((CH3)3CN)2(N(CH3)2)2*", "values": "as above"}, {"step": "Mo((CH3)3CN)2(N(CH3)2)2* → Mo((CH3)3CN)2(N(CH3)2)* + N(CH3)2*", "values": "as above"}, {"step": "Mo((CH3)3CN)2(N(CH3)2)* → Mo((CH3)3CN)(N(CH3)2)* + (CH3)3CN*", "values": "as above"}, {"step": "Mo((CH3)3CN)(N(CH3)2)* → Mo(N(CH3)2)* + (CH3)3CN*", "values": "as above"}, {"step": "(CH3)3CN* → CH3C(CH2)(CH3)N* + H*", "times": "2", "values": "as above"}, {"step": "CH3C(CH2)(CH3)N* → CH3C(CH2)CH3* + N*", "times": "2", "values": "as above"}, {"step": "CH3C(CH2)CH3* → CH3C(CH2)CH3(g)", "times": "2", "values": "as above"}, {"step": "Mo(N(CH3)2)* → Mo(CH3NCH2)* + H*", "values": "as above"}, {"step": "Mo(CH3NCH2)* → Mo* + CH3NCH2*", "values": "as above"}, {"step": "Mo* → Mo(s)", "values": "as above"}, {"step": "Mo(N(CH3)2)* + N(CH3)2* → Mo(N(CH3)2)2*", "rev-vdW-DF2": [0.45, 0.98, 2.9, 4.7, 6.0], "r²SCAN+rVV10": [0.46, 1.01, 2.6, 4.5, 5.8], "optB88-vdW": [0.49, 0.96, 3.2, 5.0, 6.2], "RPBE": [0.73, 0.85, 4.4, 5.9, 7.0], "bonds_at_the_saddle": "Mo–N 3.44 Å", "log10_prefactor": 13.4}, {"step": "Mo(N(CH3)2)2* → Mo(CH3NCH2)(N(CH3)2)* + H*", "rev-vdW-DF2": [-0.5, 0.58, 7.9, 8.8, 9.4], "r²SCAN+rVV10": [-0.48, 0.65, 7.2, 8.2, 8.9], "optB88-vdW": [-0.49, 0.64, 7.3, 8.3, 9.0], "RPBE": [-0.46, 0.64, 7.3, 8.3, 9.0], "bonds_at_the_saddle": "C–H 1.59 Å", "log10_prefactor": 13.9}, {"step": "Mo(CH3NCH2)(N(CH3)2)* → Mo(N(CH3)2)* + CH3NCH2*", "rev-vdW-DF2": [-0.23, 2.5, 4.4, 5.7], "r²SCAN+rVV10": [-0.32, 1.04, 2.2, 4.1, 5.5], "optB88-vdW": [-0.23, 1.03, 2.3, 4.2, 5.6], "RPBE": [0.97, 2.9, 4.8, 6.0], "bonds_at_the_saddle": "Mo–N 2.66 Å", "log10_prefactor": 13.3}, {"step": "CH3NCH2* → CH3NCH2(g)", "times": "2", "values": "as above"}, {"step": "2 H* → H2*", "times": "2", "values": "as above"}, {"step": "H2* → H2(g)", "times": "2", "values": "as above"}, {"step": "3/4 Mo5Si3(s) → 5/4 Mo3Si(s) + Si*", "times": "3/5", "reaction_energy_eV": {"rev-vdW-DF2": 0.93, "r²SCAN+rVV10": 1.01, "optB88-vdW": 0.9, "RPBE": 0.94}}, {"step": "5/3 Mo(s) + Si* → 1/3 Mo5Si3(s)", "times": "3/5", "reaction_energy_eV": {"rev-vdW-DF2": -1.21, "r²SCAN+rVV10": -1.34, "optB88-vdW": -1.14, "RPBE": -1.21}}]}, "by_thermodynamics": {"about": "Each reactant's most favourable overall reaction by itself or with the film, whatever its rate, among the calculated solids and this network's gases, by rev-vdW-DF2's free energy at 300 °C.", "Mo((CH3)3CN)2(N(CH3)2)2": {"reaction": "19/7 Mo5Si3(s) + Mo((CH3)3CN)2(N(CH3)2)2(g) → 18/7 MoSi2(s) + Si3N4(s) + 12 MoC(s) + 15 H2(g)", "electronic energy, and free energy at 200, 300 and 400 °C with each gas at 1 bar, in eV": {"rev-vdW-DF2": [-3.82, -13.99, -15.39, -16.83], "r²SCAN+rVV10": [-2.81, -12.99, -14.38, -15.83], "optB88-vdW": [-3.96, -14.14, -15.53, -16.98], "RPBE": [1.77, -8.41, -9.8, -11.25]}, "agreement": "The functionals agree on the sign at 300 °C, where they differ by up to 5.73 eV, or 42% of its mean size."}, "SiH4": {"reaction": "1/7 Mo5Si3(s) + SiH4(g) → 5/7 MoSi2(s) + 2 H2(g)", "electronic energy, and free energy at 200, 300 and 400 °C with each gas at 1 bar, in eV": {"rev-vdW-DF2": [-0.77, -1.26, -1.35, -1.44], "r²SCAN+rVV10": [-0.77, -1.25, -1.34, -1.44], "optB88-vdW": [-0.55, -1.04, -1.13, -1.22], "RPBE": [-0.56, -1.04, -1.13, -1.23]}, "agreement": "The functionals agree on the sign at 300 °C, where they differ by up to 0.22 eV, or 18% of its mean size."}}, "decomposition_in_the_gas": {"method": "Single points in Gaussian bases in our DFT code, on PBE0-D3(BJ) structures, for the single steps that a search with the learned potential OrbMol-v2 found likeliest. Saddles have transition-state theory's rates, and bonds that break without one a ceiling, from rejoining at every collision. The rates are for 10 Pa of the vapour in 100 Pa of N2, and are forward ones alone, so less is lost where the products rejoin. Surfaces, chains and routes of several steps aren't counted, and can be far faster. Against 5 measured rates of silanes' and aluminium alkyls' eliminations at high pressure, the rates were off by a mean factor of 18.1 in ωB97M-V, 19.8 in PBE0-D3(BJ) and 86.0 in r²SCAN-D4. As free-energy barriers, in ωB97M-V, 8 differences between them of over 0.2 eV (0.68 on average) were 29% off, and 100% had the right sign. So ωB97M-V missed our pass mark (tenfold, with differences under 50% off and 85% right in sign). No transition metal's rate was checked, nor the slowing at low pressure. These rates aren't in the simulation.", "Mo((CH3)3CN)2(N(CH3)2)2": {"fastest_at_400_°C": "Mo((CH3)3CN)2(N(CH3)2)2 → Mo(CH3C(CH3)N)((CH3)3CN)(N(CH3)2)2 + CH3", "log10 of a ceiling on the calculated channels' forward rate per second at 200, 300 and 400 °C": {"ωB97M-V": [-6.4, -2.9, 0.1], "PBE0-D3(BJ)": [-5.2, -2.0, 0.5], "r²SCAN-D4": [-5.2, -1.6, 1.5], "ωB97M(2)": [-6.3, -3.0, -0.6]}}, "SiH4": {"fastest_at_400_°C": "SiH4 → SiH2 + H2", "doubts": ["This molecule is one of the check's. At 837 °C and high pressure, ωB97M-V's rate for single molecules is 7.4 times too slow."], "log10 of the calculated channels' forward rate per second at 200, 300 and 400 °C": {"ωB97M-V": [-13.9, -9.4, -6.3], "PBE0-D3(BJ)": [-14.8, -10.2, -6.9], "r²SCAN-D4": [-15.2, -10.5, -7.2], "ωB97M(2)": [-14.9, -10.2, -7.0], "CCSD(T)": [-14.4, -9.8, -6.7]}}}}, "simulated_growth": {"about": "Simulated every 25 °C. Growth is the metal's atoms a nm² in the last cycle, and counts from 0.15. It's unlimited, as in chemical vapour deposition, if it's over 30 or if a dose of the precursor by itself still deposits over a quarter as much after 200 to 1,900 s of it, on the shared steps, which lack any traps or routes that this cycle's add. That deposit may then still be changing, by tenfold or more. What one reactant deposits otherwise is named at about that share, and etching is a net loss of the metal. Such rates assume an endless supply of gas. Self-limited growth needn't be saturated, since the cycle may clear the residues that stop a reactant by itself. A window is where growth is self-limited, the metal's share of the deposit is within 9 at.% of the film's, the precursor doesn't go on depositing with its residues, and no foreign solid is named. One is named only if it's favoured at the end of every dose (in unlimited growth, of the precursor's), among the elements and the incomplete set of compounds, nearly all binary, that were calculated. The face also has to hold over one atom a nm² of each of its foreign elements, even if only in whole ligands, so a solid may be favoured within a window too. Of several, the one that gains most for each of its atoms is named, though another may be more stable. All four functionals put every checked deposition from a halide, a carbonyl or RuO4 too far uphill, by about half of its enthalpy's mean size, so a lack of growth, or etching, may be false even where they agree.", "doubt": "Any metal from the precursor by itself grows at this compound face's rates, though it would soon cover the face, so such growth may be false. The precursor's carbon has no sink in the model's main runs, so any that stays shuts the face, and limits the growth by assumption. A lack of deposition by the precursor alone, or a window's upper end, is therefore no sign that it's stable. In the other limit, if its carbon can also become graphite with no barrier, which may be too easy, the precursor alone first goes on depositing at 475 °C in rev-vdW-DF2. Only bare C atoms and chains become graphite, so any other fragments can jam the face, and delay that by over 100 K. Near or below the simulated amounts of N*, DFT's layers rebuild the face or react, so their saturation is unsure, and a real face may go on reacting.", "rev-vdW-DF2": {"outcomes": {"50 to 200 °C": "no growth of Mo5Si3, with solid SiC favoured", "225 to 450 °C": "no growth of Mo5Si3, with solid Si3N4 favoured", "475 °C": "self-limited growth, off the film's composition, with solid Si3N4 favoured; the precursor by itself deposits more if its residues can form MoN", "500 °C": "unlimited growth, off the film's composition, with solid Si3N4 favoured; the precursor by itself deposits more if its residues can form MoN", "525 °C": "unlimited growth, off the film's composition, with solid Si3N4 favoured", "550 to 650 °C": "unlimited growth, off the film's composition, with solid C favoured"}, "°C": [100, 150, 200, 250, 300, 350, 400], "Mo in a cycle": [0, 0, 0.0066, 0.018, 0, 0, 0], "Si in a cycle": [0, 0, 0.013, 0.036, 0, 0, 0.0084], "Mo from the precursor alone, with no sink for its carbon": [0, 0, 0, 0.012, 0.012, 0, 0], "Mo from the precursor alone, if its residues can form solids, and its carbon graphite, with no barrier": [0, 0, 0, 0.018, 0.01, 0, 0], "still_changing_in_the_last_cycle": "225 to 300 and 475 to 500 °C", "earlier_cycles_that_did_grow_where_the_last_doesn't,_if_ten_or_more": {"275 °C": 17, "300 °C": 17, "325 °C": 15, "350 °C": 11}, "C left in broken ligands by its first dose": [1.6, 0.53, 1.6, 2.5, 1.6, 1.6, 2.3], "at_400_°C_where_the_cycles_give_no_growth": {"left_on_each_nm2": {"Si*": 18, "N*": 13, "CCC*": 0.73}, "most_limiting_step": "2 N* → N2*, in the dose and purge of SiH4. Its barrier on the bare face is 2.74 eV. Made ten times faster both ways, it raises the growth a few cycles later from 0.0042 to 0.036, the most of 30 tried that pile up no residue. Over the last 20 of 200 more cycles the mean growth is 0.039 with that haste, and 0.0042 without."}}, "r²SCAN+rVV10": {"outcomes": {"50 °C": "no growth of Mo5Si3, with solid Si3N4 favoured", "75 to 250 °C": "no growth of Mo5Si3, with solid SiC favoured", "275 to 525 °C": "no growth of Mo5Si3, with solid Si3N4 favoured", "550 °C": "self-limited growth, off the film's composition, with solid Si3N4 favoured", "575 °C": "self-limited growth, off the film's composition, with solid Si3N4 favoured; the precursor by itself deposits more if its residues can form MoN", "600 to 650 °C": "unlimited growth, off the film's composition, with solid Si3N4 favoured"}, "°C": [100, 150, 200, 250, 300, 350, 400], "Mo in a cycle": [0, 0, 0, 0.015, 0.0078, 0, 0], "Si in a cycle": [0, 0, 0, 0.029, 0.016, 0, 0], "Mo from the precursor alone, with no sink for its carbon": [0, 0, 0, 0, 0.014, 0, 0], "Mo from the precursor alone, if its residues can form solids, and its carbon graphite, with no barrier": [0, 0, 0, 0, 0.021, 0.018, 0], "still_changing_in_the_last_cycle": "275 to 325 and 550 to 575 °C", "earlier_cycles_that_did_grow_where_the_last_doesn't,_if_ten_or_more": {"325 °C": 11, "350 °C": 10}, "C left in broken ligands by its first dose": [1.5, 0.083, 0.22, 1.0, 1.1, 1.7, 1.5], "at_400_°C_where_the_cycles_give_no_growth": {"left_on_each_nm2": {"Si*": 18, "N*": 13, "CCC*": 0.57}, "most_limiting_step": "2 N* → N2*, in the dose and purge of SiH4. Its barrier on the bare face is 2.97 eV. Made ten times faster both ways, it raises the growth a few cycles later from 5.9e-05 to 0.00019, the most of 20 tried that pile up no residue. Over the last 20 of 200 more cycles the mean growth is 0.00052 with that haste, and 5.9e-05 without."}}, "optB88-vdW": {"outcomes": {"50 to 225 °C": "no growth of Mo5Si3, with solid SiC favoured", "250 to 475 °C": "no growth of Mo5Si3, with solid Si3N4 favoured", "500 °C": "unlimited growth, off the film's composition, with solid Si3N4 favoured", "525 to 550 °C": "unlimited growth, off the film's composition, with solid Si3N4 favoured; the precursor by itself deposits more if its residues can form MoN", "575 to 650 °C": "unlimited growth, off the film's composition, with solid Si3N4 favoured"}, "°C": [100, 150, 200, 250, 300, 350, 400], "Mo in a cycle": [0, 0, 0.014, 0.022, 0, 0, 0], "Si in a cycle": [0, 0, 0.029, 0.044, 0, 0, 0], "Mo from the precursor alone, with no sink for its carbon": [0, 0, 0, 0.026, 0.028, 0, 0], "Mo from the precursor alone, if its residues can form solids, and its carbon graphite, with no barrier": [0, 0, 0, 0.02, 0.023, 0, 0], "still_changing_in_the_last_cycle": "225 to 300 °C", "earlier_cycles_that_did_grow_where_the_last_doesn't,_if_ten_or_more": {"275 °C": 15, "300 °C": 16, "325 °C": 15, "350 °C": 12}, "C left in broken ligands by its first dose": [1.4, 0.45, 0.97, 1.6, 1.2, 0.98, 0.98], "at_400_°C_where_the_cycles_give_no_growth": {"left_on_each_nm2": {"Si*": 18, "N*": 14, "CCC*": 0.25}, "most_limiting_step": "2 N* → N2*, in the dose and purge of SiH4. Its barrier on the bare face is 2.83 eV. Made ten times faster both ways, it raises the growth a few cycles later from 0.00073 to 0.0058, the most of 22 tried that pile up no residue. Over the last 20 of 200 more cycles the mean growth is 0.006 with that haste, and 0.00073 without."}}, "RPBE": {"outcomes": {"50 to 650 °C": "no growth of Mo5Si3"}, "°C": [100, 150, 200, 250, 300, 350, 400], "Mo in a cycle": [0, 0, 0, 0, 0, 0, 0], "Si in a cycle": [0, 0, 0, 0, 0, 0, 0], "Mo from the precursor alone, with no sink for its carbon": [0, 0, 0, 0, 0, 0, 0], "Mo from the precursor alone, if its residues can form solids, and its carbon graphite, with no barrier": [0, 0, 0, 0, 0, 0, 0], "C left in broken ligands by its first dose": [0, 0, 0, 0, 0, 0, 0], "at_400_°C_where_the_cycles_give_no_growth": {"left_on_each_nm2": {"Si*": 18}}}, "rev-vdW-DF2, if every adsorbate crowds every other": {"50 to 375 °C": "no growth of Mo5Si3, with solid Si3N4 favoured", "400 to 450 °C": "no growth of Mo5Si3", "475 to 575 °C": "no growth of Mo5Si3; the precursor by itself deposits more if its residues can form MoN", "600 to 650 °C": "no growth of Mo5Si3"}}, "one_simulated_cycle": {"about": "Cycle 100 of rev-vdW-DF2's simulation at 475 °C, on each nm². Only the largest amounts are given.", "doses": [{"dose": "Mo((CH3)3CN)2(N(CH3)2)2", "gases_given_off_less_taken_up": {"H2(g)": 1.1, "CH3C(CH2)CH3(g)": 0.73, "HCN(g)": 0.52, "CH3NCH2(g)": 0.47, "Mo((CH3)3CN)2(N(CH3)2)2(g)": -0.37, "N2(g)": 0.073}, "left_after_its_purge": {"Si*": 17, "N*": 12, "CCC*": 0.8}, "change_in_solids": {"MoSi2(s)": 0.37}}, {"dose": "SiH4", "gases_given_off_less_taken_up": {"H2(g)": 1.4, "SiH4(g)": -0.73, "N2(g)": 0.15, "HCN(g)": 0.02}, "left_after_its_purge": {"Si*": 18, "N*": 12, "CCC*": 0.8}, "change_in_solids": {}}], "atoms_still_piling_up_in_each_cycle": {"N": 0.014}}, "simulated_window_up_to_400_°C": {"rev-vdW-DF2": "none", "r²SCAN+rVV10": "none", "optB88-vdW": "none", "RPBE": "none", "agreement": "No functional has one.", "rev-vdW-DF2, if every adsorbate crowds every other": "none"}}